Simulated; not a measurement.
{"formula": "La3Pt2Zn9", "space_group": "Immm", "property": "Bader charges", "method": {"name": "r²SCAN, with Bader's analysis of the density", "program": "our DFT code", "known_error": "In our tests on over 100 crystals, our DFT code's and VASP's mean charges of an element differed by 0.01 e in the median, and by about 0.3 e at most, in perchlorates, where our DFT code's match a calculation with all the electrons."}, "notes": ["Sites are numbered by element in the order of the structure's list, and are given only where an element's atoms differ by 0.05 e or more.", "A Bader charge is not an oxidation state: in a salt it's usually smaller, and in an alloy it also counts how the atoms share the space.", "Our own script averages the atoms' charges, and gives any maximum of the density on a bond between two like atoms of a non-metal or metalloid to those atoms.", "Electrons between the atoms, as in an electride, count as an atom's unless the density has a maximum there.", "The values leave out spin–orbit coupling."], "structure": {"cell": {"a": 4.365, "b": 9.165, "c": 13.303}, "sites": [["La", "2a", 0, 0, 0], ["La", "4i", 0, 0, 0.3103], ["Pt", "4h", 0, 0.2213, 0.5], ["Zn", "2d", 0.5, 0, 0.5], ["Zn", "8l", 0, 0.2832, 0.1242], ["Zn", "8l", 0, 0.3556, 0.3277]], "relaxed_in": "r²SCAN", "starting_structure": "a calculated one from the Alexandria database"}, "values": {"mean_charges_e": {"La": 1.43, "Pt": -1.25, "Zn": -0.2}, "charges_of_unlike_sites_e": {"La1": 1.48, "La2": 1.41, "Zn1": -0.03, "Zn2": -0.19, "Zn3": -0.25}, "mean_basin_volumes_Å3": {"La": 21.9, "Pt": 24.2, "Zn": 16.9}}, "ground_state": {"method": "r²SCAN", "program": "our DFT code", "energy_above_hull_meV_per_atom": 53, "magnetic_order": "none"}, "run_times": {"this_property": ["Our DFT code, r²SCAN single point with Bader charges (14 atoms, 400 k-points): 22 s on 16 vCPUs (AMD EPYC)."]}}